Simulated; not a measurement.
{"film": "amorphous In–Ga–Zn oxide (In:Ga:Zn = 1:3:6)", "defect": "one H in an oxygen vacancy", "series": "Single H atoms in oxygen vacancies in amorphous In–Ga–Zn oxide (In:Ga:Zn = 1:3:6), from site to site", "method": "Plane-wave PAW DFT in our DFT code, at the one k-point (¼, ¼, ¼) and at the film's own fixed lattice. r²SCAN found the structures, with the middle of a smooth cutoff at 330 eV in the searches and then at 540 eV. HSE06, DD-PBE0 and HISS are single points at those structures, at 510 eV. DD-PBE0 has 1/ε∞ = 0.288 of exact exchange, by the film's calculated ε∞, and HISS is a double range-separated hybrid. An even number of electrons was relaxed without spin, and then tested for a lower magnetic state in r²SCAN, but in the hybrids only at saddles with a narrow gap. \"HSE06, relaxed\" is no single point, but has each structure converged again in HSE06. At each charge DFT relaxed starting structures about the site, and for a full shell that stayed there a learned potential proposed more. The lowest form at the site was taken, which needn't be the lowest in the cell. Where hops were searched, it then settled, step by step, into any lower minimum that it reaches with its electrons kept, either over less than 0.2 eV or, if that minimum is no hop away, by a way no higher than its lowest hop. Values are for the settled form unless they say otherwise. Only forms with the H on metal were searched, and a hydroxyl beside trapped electrons may lie lower. Further electrons count as the defect's if a metal within 4.2 Å of the H has a good share of them, so their trap may be a new bond beside it. Some starts at −1 moved metals or an O by 1 to 3 Å to make room for one, and how fast such a form arises is unknown. The learned potential followed up only the first round of those starts, and only where that gave a new or lower form. A formation energy has the Fermi level at the conduction edge, counts O from ½O₂ and H from ½H₂ at rest, and has Kumagai and Oba's correction for a charge's images. A level (q/q′) is the Fermi level at which those charges tie. Levels are counted from the same method's conduction edge in the perfect cell, with its atoms at rest, so a negative one is in the gap and a positive one in the band. That edge is at Γ, from a 2×2×2 mesh. Electrons that spread over more than a quarter of the atoms are the band's, and give no value. Atoms' shares and charges, lengths and harmonic wavenumbers are r²SCAN's. A free energy adds the ideal gas and three modes for each atom that comes or goes, and no other change in the film's vibrations or edges. To see whether the glass itself had relaxed, each full shell's form was undone, with any missing O put back in the best of up to 25 holes. A form one hop away wasn't, and may include such a gain. It's the end of one of the lowest few hops, and others may end lower. In, Ga and Zn count as bonded to O within 2.65, 2.35 and 2.5 Å, and to H within 2.45, 2.2 and 2.25. A bond to O is broken or made if it passes that by 0.15 Å on both sides. Coordinates are in Å from the O, the vacant site, the H or the middle of two H.", "film's_making": "The film is modelled by 8 cubic, periodic and stoichiometric cells of 154 atoms, with no surface and no hydrogen of their own. A learned potential cooled each from a melt, at 10 K/ps from 1,900 to 700 K, at no pressure. r²SCAN relaxed the cells to zero pressure, though a cube keeps a shear stress of about 1 GPa, and aged them: it put a vacancy (neutral, and +2) or a proton at each O, or a hydride beside each metal atom, relaxed, undid that and relaxed again, and kept any form that was over 0.04 eV lower with no O–O or metal–metal bond. A wider search can still find lower ones. A sputtered or ALD film isn't made so, and its structure may differ.", "known_errors": "At 34 sites r²SCAN's search was repeated with twice the effort and another seed. Of their 60 forms, 49 kept their energy within 0.05 eV. Seven came out lower, by up to 0.4 eV (about 30% of r²SCAN's gap), and four higher, by up to 0.75. Forms in five compositions were relaxed again in cells eight times as large, in r²SCAN at the lower cutoff and with no new search. Some bare vacancies then gave their electrons to the band, and fell by 0.4 to 1.5 eV (30% of r²SCAN's gap or more), so the small cell can hold forms that a film wouldn't. They were all three neutral ones whose filled level lay within 0.3 eV of the conduction edge, three of 13 from there to 0.7, and seven of nine at +1 within 0.6, but none of 13 deeper forms. With electrons kept at the defect, 39 levels moved by 0.05 eV (root mean square; 4% of that gap), and 81 formation energies by 0.06, but 20 others, in which more than five atoms move over 0.5 Å, by 0.18 (15%). At the same structures, 16 r²SCAN levels differed in VASP by 0.04 eV, and 40 formation energies by 0.07 (root mean squares; 3 and 5% of the gap). From each method's conduction edge, 29 levels lay on average 0.57 eV higher in r²SCAN than in the RPA with G₀W₀'s edge, and 0.40 higher in HSE06 (19 and 14% of G₀W₀'s gap). DD-PBE0's and HISS's differed from the RPA's by 2 and 5% of it (root mean squares), though their gaps are 17% wider. Those tests were made before starts that rearrange the film were added at −1. With about twice the starts, that form's energy then stayed within 0.05 eV at 11 of 16 sites, fell at two, by up to 0.7 eV (about half of r²SCAN's gap), and rose at three, by up to 0.5. In cells eight times as large, 20 forms with two electrons trapped beside one H were relaxed again too. Five of the nine whose filled level lay over r²SCAN's conduction edge or within 0.3 eV of it gave them to the band, but none of 11 deeper ones. With their electrons kept, their levels moved by 0.05 eV (root mean square; 3% of r²SCAN's gap). ", "lab_check": "We found no measured thermodynamic level or formation energy of this defect in an amorphous film, so those and their trends with composition are unchecked. In crystalline ZnO, r²SCAN makes H on an O site a shallow donor, as is observed. Five of hydrogen's harmonic wavenumbers in crystalline ZnO and In₂O₃ were 5.3% from measured ones in r²SCAN (root mean square, with the stretches' anharmonicity taken out), which just misses our bar of 5%. This defect's two were 8% low and 5% high. HSE06's gap of amorphous InGaZnO₄ is 21% under measured ones, and DD-PBE0's and HISS's are 8 to 9% over.", "cell": {"atoms": "In7 Ga21 Zn42 O84", "side_Å": 12.48, "film's_density_g/cm³": 5.44}, "site": "cell 8, site 78 (GaZn3), an O that was chosen at random, apart from its cell's others", "that_O_in_the_perfect_film": {"its_metals_(and_how_many_O_each_has)": "Ga at 1.85 Å (4 O), Zn at 2.00 Å (4 O), Zn at 2.03 Å (4 O), Zn at 2.06 Å (5 O)", "Bader_charge_e": -1.31, "electron's_potential_energy_over_the_mean_at_O_eV": -0.0, "atoms_within_3.5_Å_xyz": "O 0.00 0.00 0.00; Ga 1.25 0.12 -1.37; Zn -1.92 -0.07 0.56; Zn 0.27 1.55 1.28; Zn 0.12 -2.04 0.21; O 1.43 -1.73 -1.54; O -1.71 1.67 1.49; O 0.88 2.76 -0.07; O 1.45 -1.94 1.63; O -1.82 -1.77 1.63; O 0.59 0.76 -2.99; O -1.67 1.99 -1.79; O 2.99 0.65 -1.04; O 1.35 1.03 2.81; Ga 1.29 -0.82 3.10"}, "cell's_gap_eV": {"r²SCAN": 1.4, "HSE06": 2.58, "DD-PBE0": 3.66, "HISS": 3.5, "HSE06, relaxed": 2.62}, "calculated_static_permittivity_in_the_correction": 11.7, "charges": [{"charge": "+1", "starting_structures": "28", "hydrogen_is": "H on metal", "hydrogen": [{"nearest_O_Å": 2.619, "its_metals": "Ga at 1.64 Å (3 O), Zn at 2.11 Å (3 O)", "Bader_charge_e": -0.45}], "from_the_chosen_site_Å": 0.29, "film's_change": {"furthest_move": "Zn by 0.84 Å", "move_over_0.5_Å": "1 Zn and 3 O", "bonds_broken": "2 Zn–O", "bonds_made": "3 Zn–O"}, "atoms_within_3.5_Å_xyz": "H 0.00 0.00 0.00; Ga 1.22 -0.02 -1.08; Zn -1.92 -0.24 0.84; Zn 0.18 -2.45 0.47; O 1.39 -1.88 -1.18; O 0.82 2.62 0.40; O -1.77 1.45 1.64; O -1.65 1.80 -1.45; Zn 0.09 2.00 2.05; O 0.58 0.54 -2.76; O -1.58 -1.94 1.75; O 1.47 -2.05 1.84; O 2.98 0.51 -0.83; Ga -1.26 0.64 -2.93; Ga -0.52 3.18 -0.74; O -2.07 -0.97 -2.55", "H's_wavenumbers_cm⁻¹": [1554, 737, 619], "formation_energy_eV": {"r²SCAN": 3.6, "HSE06": 3.71, "DD-PBE0": 4.2, "HISS": 4.36, "HSE06, relaxed": 3.73}, "of_which_the_images'_correction_in_r²SCAN_eV": 0.13, "to_add_for_a_free_energy_eV": {"for its H, against 0.05 bar of H₂": {"100 °C": 0.29}, "note": "Those two gases can't be in equilibrium together. In H₂, water sets a far lower potential for O, which wasn't calculated."}}, {"charge": "0", "starting_structures": "12, of which 8 gave electrons to the conduction band", "hydrogen_is": "H on metal", "hydrogen": [{"nearest_O_Å": 2.623, "its_metals": "Ga at 1.68 Å (3 O), Zn at 2.10 Å (3 O), Zn at 2.12 Å (2 O)", "Bader_charge_e": -0.44}], "trapped_electrons": {"of_the_highest_filled_level": "Zn with 2 O has 28% (and gains 0.52 e), Zn with 3 O has 7% (and gains 0.14 e), In with 5 O has 6% (and gains 0.10 e)", "closest_of_those_metals": "Zn–Zn at 2.77 Å, against 2.81 in the perfect film"}, "from_the_chosen_site_Å": 0.31, "film's_change": {"furthest_move": "O by 1.19 Å", "move_over_0.5_Å": "9 O, 5 Zn and 1 In", "bonds_broken": "4 Zn–O", "bonds_made": "1 In–O, 3 Ga–O and 7 Zn–O"}, "trapped_electrons'_Kohn–Sham_level_eV": {"r²SCAN": -0.51, "HSE06": -1.13, "DD-PBE0": -2.08, "HISS": -1.7, "HSE06, relaxed": -1.07}, "formation_energy_eV": {"r²SCAN": 5.45, "HSE06": 5.56, "DD-PBE0": 5.72, "HISS": 6.41, "HSE06, relaxed": 5.56}}, {"charge": "−1", "starting_structures": "109, of which 51 gave electrons to the conduction band, 4 trapped their charge elsewhere in the film and 4 went to another place or bonding", "hydrogen_is": "H on metal", "hydrogen": [{"nearest_O_Å": 2.524, "its_metals": "Zn at 1.66 Å (3 O), Zn at 1.74 Å (3 O), Zn at 2.00 Å (3 O)", "Bader_charge_e": -0.46}], "trapped_electrons": {"of_the_highest_filled_level": "Ga with 3 O has 20% (and gains 0.71 e), Zn with 3 O has 19% (and gains 0.46 e)", "closest_of_those_metals": "Ga–Zn at 2.36 Å, against 3.13 in the perfect film"}, "from_the_chosen_site_Å": 0.41, "film's_change": {"furthest_move": "O by 1.60 Å", "move_over_0.5_Å": "4 O, 1 Ga and 1 Zn", "bonds_broken": "1 Ga–O and 2 Zn–O", "bonds_made": "2 Zn–O"}, "atoms_within_3.5_Å_xyz": "H 0.00 0.00 0.00; Zn -1.61 -0.15 0.40; Zn 0.52 -1.62 -0.34; Zn 0.52 1.63 1.03; O -1.44 1.71 1.17; O 1.97 -0.92 -1.46; O 1.50 -1.91 1.35; O 1.19 2.53 -0.55; Ga 2.49 0.94 -1.43; O -2.01 -1.73 1.50; O -0.73 -2.92 -0.85; O 1.54 1.05 2.55; Ga 1.42 -0.80 2.80; O -1.47 1.99 -2.14; O -3.19 -0.64 -0.56; O 3.32 0.99 0.21", "H's_wavenumbers_cm⁻¹": [1492, 1185, 530], "trapped_electrons'_Kohn–Sham_level_eV": {"r²SCAN": -0.41, "HSE06": -1.13, "DD-PBE0": -2.09, "HISS": -1.69, "HSE06, relaxed": -1.17}, "formation_energy_eV": {"r²SCAN": 5.02, "HSE06": 4.78, "DD-PBE0": 4.41, "HISS": 4.88, "HSE06, relaxed": 4.75}, "of_which_the_images'_correction_in_r²SCAN_eV": 0.13, "to_add_for_a_free_energy_eV": {"note": "Those two gases can't be in equilibrium together. In H₂, water sets a far lower potential for O, which wasn't calculated."}}], "level_(+1/−1)_from_the_conduction_edge_eV": {"r²SCAN": 0.71, "HSE06": 0.53, "DD-PBE0": 0.11, "HISS": 0.26, "HSE06, relaxed": 0.51}, "stable_charge_at_the_conduction_edge,_before_any_hop": {"r²SCAN": "+1", "HSE06": "+1", "DD-PBE0": "+1", "HISS": "+1", "HSE06, relaxed": "+1"}, "those_methods_agree_on_it": true, "formation_energy_of_this_site's_vacancy_with_no_H,_before_any_settling_elsewhere,_by_charge_eV": {"+2": {"r²SCAN": 4.04, "HSE06": 4.42, "DD-PBE0": 5.38, "HISS": 5.52, "HSE06, relaxed": 4.44}, "0": {"r²SCAN": 4.24, "HSE06": 4.13, "DD-PBE0": 4.23, "HISS": 4.64, "HSE06, relaxed": 4.1}}, "energy_of_filling_it_from_H₂,_for_each_H,_with_electrons_at_the_conduction_edge_eV": {"from charge 0 to +1": {"r²SCAN": -0.63, "HSE06": -0.41, "DD-PBE0": -0.03, "HISS": -0.28, "HSE06, relaxed": -0.37}, "from charge +2 to +1": {"r²SCAN": -0.44, "HSE06": -0.7, "DD-PBE0": -1.18, "HISS": -1.16, "HSE06, relaxed": -0.71}}, "notes": ["At charge 0, in r²SCAN, the highest filled level lies over the conduction edge or within 0.6 eV of it, so in a larger cell the band may take its electrons.", "At charge −1, a start whose charge was trapped further off, and so doesn't count as this defect's, lay 0.8 eV lower in the search.", "At charge −1, a start in which the vacancy or its H went to another place or bonding lay 0.3 eV lower in the search."], "note_on_the_runs": "A run of rough relaxations has up to four, with the time of all and the steps of the longest.", "run_times": ["rough r²SCAN relaxations of a search, in our DFT code, 13 runs (154 atoms): 42 to 386 s each on 8 vCPUs (AMD EPYC, Intel Xeon).", "relaxations with a learned potential, and not DFT, 2 runs (154 atoms): 5 to 6 s each on one shared H100.", "rough r²SCAN relaxations of a search, in our DFT code, 67 runs (154 atoms): 59 to 2,649 s each on 4 vCPUs (AMD EPYC, AMD EPYC 9755, Intel Xeon).", "r²SCAN relaxation and single point, in our DFT code, 5 runs (154 atoms): 148 to 483 s each on 8 vCPUs (AMD EPYC, AMD EPYC 9755, Intel Xeon).", "single points in HSE06, DD-PBE0, HISS, with the search for lower states, in our DFT code, 3 runs (154 atoms): 40 to 100 s each on one H100.", "HSE06 relaxation and single point, in our DFT code, 3 runs (154 atoms): 22 to 44 s each on one H100.", "single points in HSE06, DD-PBE0, HISS, with the search for lower states, in our DFT code (154 atoms): 3,221 s on 16 vCPUs (Intel Xeon).", "HSE06 relaxation and single point, in our DFT code (154 atoms): 479 s on 16 vCPUs (Intel Xeon).", "r²SCAN force constants by finite differences, in our DFT code, 3 runs (154 atoms): 156 to 558 s each on 8 vCPUs (AMD EPYC, AMD EPYC 9755, Intel Xeon).", "the molecule O₂ in each method, in our DFT code (2 atoms): 270 s on 8 vCPUs (AMD EPYC).", "the molecule H₂ in each method, in our DFT code (2 atoms): 46 s on one H200.", "r²SCAN relaxation and single point, in our DFT code (154 atoms): 11 s on one H200.", "single points in HSE06, DD-PBE0, HISS, with the search for lower states, in our DFT code (154 atoms): 34 s on one H200.", "HSE06 relaxation and single point, in our DFT code (154 atoms): 21 s on one H200.", "single points in r²SCAN, HSE06, DD-PBE0, HISS, with the search for lower states, in our DFT code (154 atoms): 93 s on one H200.", "single points in HSE06, with the search for lower states, in our DFT code (154 atoms): 31 s on one H200."]}